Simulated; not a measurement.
{"formula": "PtP2S6", "space_group": "C2", "property": "point defect", "of": {"defect": "interstitial H"}, "method": {"name": "DD-RSH-CAM supercell at one k-point, with the atoms held where r²SCAN+rVV10 left them after a search in PBEsol, and corrected for its size", "program": "VASP 6.6.1, with our DFT code for the band gap and the permittivities, and pydefect 0.10.1 for the correction"}, "notes": ["Charges from +3 to −1 were calculated, in a supercell of 54 atoms whose images lie 10.0 Å apart. There, at one mean-value k-point, away from Γ, VASP relaxed 18 defect structures with PBEsol, and then, with r²SCAN+rVV10, the best at each charge that the defect held. A relaxation stops, often at its first step in the second functional, once it is predicted to gain under 4 meV more in the first or 8 meV in the second, and that gain is counted. One that runs out of steps may have up to 50 meV left. The size correction (after Kumagai and Oba) uses a static permittivity of 5.3 to 11.5 by axis.", "Only its likeliest places were calculated, so a lower one may have been missed. Only the nearest neighbours are listed, so longer bonds may be left out.", "The remaining notes are on the crystal's structure and ground state.", "The gap in r²SCAN+rVV10 is typically 20 to 30% too narrow, by our tests."], "values": {"host_band_gap_eV": 2.09, "stable_charges": [1, 0, -1], "transition_levels": [{"charges": "+1/0", "above_valence_band_eV": 1.4, "below_conduction_band_eV": 0.69}, {"charges": "0/-1", "above_valence_band_eV": 1.7, "below_conduction_band_eV": 0.39}]}, "structure": {"cell": {"a": 5.784, "b": 10.016, "c": 6.705, "beta": 106.22}, "sites": [["Pt", "2a", 0, 0, 0], ["P", "4c", 0.0548, 0.6667, 0.1679], ["S", "4c", 0.2378, 0.8411, 0.2447], ["S", "4c", 0.2372, 0.1596, 0.2427], ["S", "4c", 0.2398, -0.0002, 0.7568]], "relaxed_in": "r²SCAN+rVV10", "starting_structure": "a calculated one from the Alexandria database"}, "ground_state": {"method": "r²SCAN+rVV10", "program": "our DFT code", "energy_above_hull_meV_per_atom": 8, "magnetic_order": "none"}, "notes_on_the_results": {"notes": ["VASP then ran DD-RSH-CAM on three of the defect's structures and on the perfect cell, with the atoms held. Those are the states that were stable in r²SCAN or might become so, and the hybrid hasn't tested any other charge. The valence-band top is the perfect cell's highest level, moved by r²SCAN's step from its k-point to the true top, and the gap of 2.1 eV is DD-RSH-CAM's by our DFT code. These values leave out spin–orbit coupling, which narrows the ground state's gap by 0.06 eV. DD-RSH-CAM's share of exact exchange falls from 100% at short range to 12% at long range, which is the inverse of the crystal's electronic permittivity, and is half way between at 0.4 Å. Where a band edge is made of d levels whose shell isn't full, DD-RSH-CAM's gap can be far too wide: by 1 to 3 eV in the monoxides from MnO to NiO (Liu et al., 2020, J. Phys.: Condens. Matter 32, 015502). In our tests it is 0.7 eV too wide in TiO₂, whose shell is empty, and in LiCoO₂, whose cobalt has no moment, it is 6.5 eV where HSE06 gives 4.2.", "As the Fermi level rises through the gap, the defect's charge goes from +1 to 0, then −1. (+1/0) lies 1.40 eV above the valence-band top and 0.69 eV below the conduction-band bottom. (0/−1) lies 1.70 eV above the valence-band top and 0.39 eV below the conduction-band bottom.", "Counting from the valence-band top, the study from r²SCAN+rVV10's energies, in HSE06's gap of 1.9 eV, has (+1/0) at 1.42 eV; (0/−1) at 1.67 eV. That puts (+1/0) 0.49 eV and (0/−1) 0.24 eV below HSE06's conduction-band bottom.", "At a charge of +1, it has 1 S at 1.38 Å. At a charge of 0, with one unpaired electron and 57% of the atoms' spin on one Pt, it has 1 S at 1.37 Å. At a charge of −1, it has 1 S at 1.36 Å."], "on_the_method": {"known_error": "This sort of defect wasn't checked systematically, but donors' levels deeper than 0.1 eV were 0.4 eV from measured ones on average, and anion vacancies' 0.2 eV."}}, "run_times": {"this_property": ["Our DFT code, r²SCAN DFPT permittivity and Born charges with their ground state (9 atoms, 108 k-points, further k-points of its own for the field's response): 27 s on 16 vCPUs (AMD EPYC).", "Our DFT code, RPA@r²SCAN dielectric matrix at one q-point with its ground state (9 atoms, 3 k-points, 778 empty bands, 150 eV screening cutoff): 15 s on 16 vCPUs (Intel Xeon).", "Our DFT code, DD-RSH-CAM single point (9 atoms, 100 k-points): 99 s on 16 vCPUs (Intel Xeon).", "Our DFT code, DD-RSH-CAM's screened stand-in single point with band energies (9 atoms, 100 k-points, bands at 8 k-points): 3.1 min on 16 vCPUs (Intel Xeon).", "Our DFT code, r²SCAN single point, 2 runs (9 atoms): 7 s (48 k-points) and 19 s (192 k-points) on 4 vCPUs (AMD EPYC).", "Our DFT code, r²SCAN single point with band energies, 3 runs (9 atoms, 48 k-points): from 9 s (bands at 10 k-points) to 23 s (bands at 120 k-points) on 4 vCPUs (AMD EPYC), summing to 44 s.", "Our DFT code, HSE06 single point with band energies (9 atoms, 100 k-points, bands at 8 k-points): 1.9 min on 16 vCPUs (Intel Xeon).", "Our DFT code, r²SCAN single point with band energies (9 atoms, 100 k-points, bands at 4 k-points): 11 s on 4 vCPUs (Intel Xeon).", "Our DFT code, r²SCAN DFPT Γ-point phonons, permittivity and Born charges with their ground state (9 atoms, 108 k-points, further k-points of its own for the field's response): 54 s on 16 vCPUs (Intel Xeon).", "pydefect, finite-size charge corrections, 20 runs: 2 to 4 s each on 4 vCPUs, summing to 56 s.", "Its runs, timed or not, include those on the perfect crystal, and the semilocal search for the defect's structures."]}}